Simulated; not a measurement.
{"formula": "Cu2Fe3Sb(PO4)6", "space_group": "P1", "property": "Mössbauer parameters", "of": {"nucleus": "121Sb"}, "method": {"name": "r²SCAN", "program": "dft", "known_error": "In our tests its isomer shifts missed 16 measured ones by 0.5 mm/s on average, and its quadrupole couplings missed 83 measured ones of various elements, three of them Sb's, by 10% in the median."}, "notes": ["The parameters are for atoms at rest. Velocities are for the γ ray of 37.13 keV. They are calculated without the U, on the structure and in the magnetic order that r²SCAN+U gave. The coupling is eQVzz, for the ground level's tabulated quadrupole moment Q of −543 mb (Stone, IAEA, INDC(NDS)-0833, 2021).", "The hyperfine field rests on the calculated magnetic order, leaves out its orbital and dipolar parts, and isn't given as a value. At Sb in Pd₂MnSb it was 15% too large (Phys. Rev. C 13, OSTI 7362589).", "The isomer shift is against InSb, from the density at the nucleus by a straight line that is fitted to the measured shifts of 16 sites. In our tests that line put InSb itself at +0.47 mm/s, and not at zero. How well it ranks similar crystals hasn't been tested.", "Spin–orbit coupling is left out, which can move the gradients at and beside Sb. In our tests it moved some heavy elements' by next to nothing, and Bi's in Bi₂Se₃ by over half.", "The gradients are those of the magnetic state, whose order, uneven filling of the orbitals or slight distortion can give a site a gradient or an asymmetry that the structure's symmetry forbids.", "The remaining notes are on the crystal's structure and ground state.", "In our tests on ten oxides and oxychlorides of divalent Cu, the gap in r²SCAN with a U missed measured ones by 0.4 eV on average, and was from 1.0 too narrow to 0.4 too wide.", "r²SCAN+U can choose the wrong magnetic order, or give one to a crystal that really has none.", "Where Cu is beyond divalent, the gap and the moments can be false: r²SCAN with a U gave both to LaCuO₃, whose films are paramagnetic metals (Wang et al., arXiv:2504.07369, 2025).", "With a U, an order of the d orbitals can distort a crystal far more than it really does."], "caution": "The crystal's structure or ground state is in some doubt; see the notes after the results.", "structure": {"cell": {"a": 8.324, "b": 8.394, "c": 8.566, "alpha": 92.23, "beta": 118.19, "gamma": 118.44}, "sites": [["Cu", "1a", 0, 0, 0], ["Cu", "1a", 0.0057, 0.4915, 0.5018], ["Fe", "1a", 0.2904, 0.8601, 0.1503], ["Fe", "1a", 0.2941, 0.3599, 0.6532], ["Fe", "1a", 0.7093, 0.1414, 0.8493], ["Sb", "1a", 0.7135, 0.6409, 0.3536], ["P", "1a", 0.2036, 0.9624, 0.7523], ["P", "1a", 0.2075, 0.444, 0.9661], ["P", "1a", 0.4763, 0.7489, 0.5365], ["P", "1a", 0.5211, 0.2521, 0.4682], ["P", "1a", 0.7903, 0.5571, 0.0313], ["P", "1a", 0.7935, 0.0468, 0.2455], ["O", "1a", 0.0209, 0.759, 0.5838], ["O", "1a", 0.0325, 0.2441, 0.9471], ["O", "1a", 0.1648, 0.9438, 0.9113], ["O", "1a", 0.1715, 0.1133, 0.6824], ["O", "1a", 0.1779, 0.4408, 0.776], ["O", "1a", 0.2016, 0.6074, 0.0349], ["O", "1a", 0.2976, 0.582, 0.5525], ["O", "1a", 0.34, 0.1009, 0.2734], ["O", "1a", 0.363, 0.8162, 0.3887], ["O", "1a", 0.4192, 0.9931, 0.8058], ["O", "1a", 0.4256, 0.3339, 0.5299], ["O", "1a", 0.4283, 0.4695, 0.1178], ["O", "1a", 0.5693, 0.0016, 0.1788], ["O", "1a", 0.5733, 0.5278, 0.8925], ["O", "1a", 0.5868, 0.6719, 0.4805], ["O", "1a", 0.6539, 0.1955, 0.6156], ["O", "1a", 0.664, 0.9013, 0.7296], ["O", "1a", 0.7045, 0.4192, 0.4428], ["O", "1a", 0.806, 0.3927, 0.9834], ["O", "1a", 0.8182, 0.8849, 0.3128], ["O", "1a", 0.8327, 0.0527, 0.0869], ["O", "1a", 0.8328, 0.57, 0.2342], ["O", "1a", 0.9686, 0.2386, 0.4118], ["O", "1a", 0.9715, 0.7568, 0.0566]], "relaxed_in": "r²SCAN+U (U = 3 eV on Cu and 2.5 eV on Fe)", "starting_structure": "a calculated one from the Materials Project"}, "values": {"sites": {"Sb": {"isomer_shift_mm_per_s": 9.44, "quadrupole_coupling_mm_per_s": 1.48, "Vzz_1e21_V_per_m2": -3.38, "asymmetry": 0.41, "Vzz_axis": "towards a neighbouring O", "contact_hyperfine_field_T": null}}}, "ground_state": {"method": "r²SCAN+U", "program": "dft", "energy_above_hull_meV_per_atom": 40, "magnetic_order": "ferrimagnetic"}, "notes_on_the_results": {"notes": ["At Sb the calculation gives a contact hyperfine field of +7.0 T, counted as positive along the crystal's net spin moment.", "By Löwdin's projections, Sb's valence shell holds 0.93 s and 1.68 p electrons, of which the p orbital along the axis of Vzz holds 0.56 electrons, and the two across it 0.56 each on average. These counts move charge from anions to cations, so they compare only between sites with like neighbours, and to about 0.03 electron. In our tests an imbalance of under 0.2 electron followed the gradient poorly. In a few test crystals an s electron was worth about −19 mm/s of shift, and a p electron +1.", "The remaining notes are on the crystal's structure and ground state.", "The crystal's relaxation began in space group R3 with 36 atoms in the primitive cell, and didn't keep that symmetry.", "The electrons with a U may settle in several states, and this is the lowest that a search found in this cell."]}, "run_times": {"this_property": ["r²SCAN single point, 3 runs (36 atoms, spin-polarised): from 98 s (3×3×3 k-mesh) to 4.7 min (5×5×5 k-mesh) on 16 vCPUs, summing to 8.5 min.", "r²SCAN single point with electric field gradients (36 atoms, 5×5×5 k-mesh, spin-polarised): 5.2 min on 16 vCPUs (Intel Xeon).", "Together these used 3.7 vCPU-hours."]}}